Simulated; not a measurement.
{"formula": "Rb2Pu3RuO12", "space_group": "P2", "property": "magnetic ground state among collinear orders", "method": {"name": "r²SCAN", "program": "dft", "known_error": "On compounds of Ce, Yb and the actinides in our tests, it told rightly whether a magnet has a net moment or is an antiferromagnet in 29 of 41, and gave moments to 30 of 43 that have no magnetic order."}, "notes": ["The moments are spins alone, and a site's is that within a sphere whose radius is about 0.4 of its atom's shortest bond. That holds only a third to three quarters of a 4d or 5d ion's spin.", "A label such as Pu3 counts that element's sites, in the structure's order.", "The values with spin–orbit coupling rest on a further run, with no atom moved and the spins started along c. All the others leave it out. A small change in an actinide's spin doesn't show that the coupling matters little.", "A partly filled 5f shell has several states in r²SCAN, and a calculation can end in one that is up to 0.1 eV per atom above the lowest, with another gap and another ranking of the magnetic orders. An order of the 5f electrons can distort a crystal far more here than it really does: in our tests it strained a cubic one by 3.5%.", "The moments on plutonium are the spins alone, without the orbital moment, which opposes the spin and is usually as large or larger. The real moments on plutonium, and their order, may be quite different, or they may vanish.", "r²SCAN puts the filled 5f levels of plutonium too high and the empty ones too low, so the real gap may be much wider than r²SCAN's, as it was by 1.5 to 2 eV in our tests of three dioxides.", "The magnetic orders were compared without spin–orbit coupling, which is strong on Ru, and can change which is lowest."], "caution": "Some of these results are doubtful; see the notes after them.", "structure": {"cell": {"a": 7.429, "b": 7.813, "c": 10.879, "beta": 91.79}, "sites": [["Rb", "2e", 0.2432, 0, 0.356], ["Rb", "2e", 0.2556, 0.4864, 0.1465], ["Pu", "1a", 0, 0.0307, 0], ["Pu", "1d", 0.5, 0.5368, 0.5], ["Pu", "2e", 0.25, 0.2847, 0.7494], ["Pu", "2e", 0.2501, 0.7851, 0.7499], ["Ru", "1b", 0, 0.5344, 0.5], ["Ru", "1c", 0.5, 0.0367, 0], ["O", "2e", 0.0474, 0.2288, 0.8677], ["O", "2e", 0.0483, 0.3683, 0.6161], ["O", "2e", 0.0495, 0.8335, 0.8626], ["O", "2e", 0.0698, 0.7239, 0.6205], ["O", "2e", 0.2394, 0.0554, 0.6785], ["O", "2e", 0.2397, 0.5505, 0.4354], ["O", "2e", 0.2604, 0.0252, 0.065], ["O", "2e", 0.2609, 0.5137, 0.8204], ["O", "2e", 0.4302, 0.8502, 0.8782], ["O", "2e", 0.4486, 0.7385, 0.6343], ["O", "2e", 0.4503, 0.2048, 0.8849], ["O", "2e", 0.4557, 0.3412, 0.6346]], "relaxed_in": "r²SCAN", "starting_structure": "a calculated one from the Alexandria database"}, "values": {"magnetic_order": "ferromagnetic", "kind_of_order_is_decided_in_this_method": true, "net_moment_μB_per_formula_unit": 10.0, "magnetisation_T": 0.37, "site_moments_μB": {"Pu3": 2.03, "Pu4": 2.1, "Pu1": 2.79, "Pu2": 2.8, "Ru1": 1.34, "Ru2": 1.36, "O2": 0.18, "O9": -0.08, "O4": -0.08, "O11": 0.16, "O5": -0.1, "O8": -0.1, "O12": -0.1, "O3": -0.12, "O10": -0.12, "O1": -0.1}, "with_spin_orbit": {"sizes_of_spin_moments_μB": {"Pu": {"from": 1.85, "to": 2.61}, "Ru": 1.35, "O": {"from": 0.01, "to": 0.18}}, "net_spin_moment_μB_per_formula_unit": 9.57}, "without_it_on_the_same_k_points": {"sizes_of_spin_moments_μB": {"Pu": {"from": 2.03, "to": 2.8}, "Ru": 1.35, "O": {"from": 0.02, "to": 0.18}}, "net_spin_moment_μB_per_formula_unit": 10.0}, "list_of_orders_from_another_structure_or_filling": [{"order": "parallel spins", "energy_meV_per_magnetic_atom": 0}, {"order": "spins opposed in 1/6 of the Pu–Ru pairs at 3.75 Å, 1/3 of the Pu–Pu pairs at 3.86 Å and 1/3 at 6.42 Å", "energy_meV_per_magnetic_atom": 14.5}, {"order": "spins opposed in 2/3 of the Pu–Ru pairs at 3.75 Å, 2/3 of the Pu–Pu pairs at 3.86 Å and 1/3 at 6.42 Å", "energy_meV_per_magnetic_atom": 16.3}]}, "ground_state": {"method": "r²SCAN", "program": "dft", "energy_above_hull_meV_per_atom": 98}, "notes_on_the_results": {"notes": ["By their coarse meshes of k-points, the list's energies can be several meV off.", "The runs in the list of orders had another structure, spin state or filling of the orbitals than the ground state, so their energies don't measure the coupling of its spins.", "The crystal's relaxation began in space group R-3m with 18 atoms in the primitive cell, and didn't keep that symmetry.", "The pairs that O bridges at over 140° are Pu–O–Ru at 3.79 Å (142 to 143°).", "This is the lowest state found from nine collinear starts. The list's distances and energies, per Pu or Ru atom, are from rougher runs with fewer k-points, on the structure to which parallel spins first relaxed. With the two compared states relaxed and with the full k-points, the best other state (spins opposed in 2/3 of the Pu–Ru pairs at 3.75 Å, 2/3 of Pu–Pu at 3.86 Å and 2/3 at 6.42 Å) lies 19.1 meV per Pu or Ru atom higher. The list leaves out further states, from +28 up. In the list, the states at 0 and +14.5 are metals.", "Parallel spins gain 81 meV per Pu or Ru atom by a distortion that changes the crystal's symmetry, to which an opposed order led, and the comparison allows for that. Much of that gain may come from another filling of the f orbitals, and not from the atoms' moves.", "The ground state's band edges weren't searched for again with spin–orbit coupling, so its gap with that may be too wide."]}}